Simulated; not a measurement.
{"formula": "InSnO2F", "space_group": "P4mm", "property": "Mössbauer parameters", "of": {"nucleus": "119Sn"}, "method": {"name": "r²SCAN+rVV10", "program": "dft", "known_error": "In our tests its isomer shifts missed 27 measured ones by 0.12 mm/s on average, and its splittings were typically a quarter off, and too large for tin(II)."}, "notes": ["The parameters are for atoms at rest. Velocities are for the γ ray of 23.87 keV. The splitting has the sign of eQVzz, for the excited level's tabulated quadrupole moment Q of −132 mb (Stone, IAEA, INDC(NDS)-0833, 2021).", "The isomer shift is against CaSnO₃ or SnO₂, from the density at the nucleus by a straight line that is fitted to the measured shifts of 27 sites. How well it ranks similar crystals hasn't been tested.", "Spin–orbit coupling is left out, which can move the gradients at and beside In and Sn. In our tests it moved some heavy elements' by next to nothing, and Bi's in Bi₂Se₃ by over half.", "The remaining notes are on the crystal's structure and ground state.", "The gap of an oxide of Zn, Cd, In or tetravalent Sn in r²SCAN+rVV10 is often half the real one."], "values": {"sites": {"Sn": {"isomer_shift_mm_per_s": 3.28, "quadrupole_splitting_mm_per_s": 1.23, "Vzz_1e21_V_per_m2": -14.9, "asymmetry": 0, "Vzz_axis": "along c"}}}, "structure": {"cell": {"a": 3.966, "c": 4.829}, "sites": [["In", "1a", 0, 0, 0], ["Sn", "1b", 0.5, 0.5, 0.3931], ["O", "2c", 0.5, 0, 0.1491], ["F", "1a", 0, 0, 0.5771]], "relaxed_in": "r²SCAN+rVV10", "starting_structure": "a calculated one from the Open Quantum Materials Database"}, "ground_state": {"method": "r²SCAN+rVV10", "program": "dft", "energy_above_hull_meV_per_atom": 100, "magnetic_order": "none"}, "notes_on_the_results": {"notes": ["By Löwdin's projections, Sn's valence shell holds 1.64 s and 1.34 p electrons, of which the p orbital along the axis of Vzz holds 0.59 electrons, and the two across it 0.37 each on average. These counts move charge from anions to cations, so they compare only between sites with like neighbours, and to about 0.03 electron. In our tests such counts followed large changes of a gradient, but not always those of about 10%. In a few test crystals an s electron was worth about +3.6 mm/s of shift, and a p electron −0.4."]}, "run_times": {"this_property": ["r²SCAN+rVV10 single point with electric field gradients (5 atoms, 490 k-points): 9 s on 4 vCPUs (AMD EPYC).", "r²SCAN+rVV10 single point (5 atoms, 490 k-points): 9 s on 4 vCPUs (AMD EPYC).", "Together these used 72 vCPU-seconds."]}}